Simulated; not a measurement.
{"step": "SiCl2F2* → SiCl2F* + F*", "face": "tetragonal WSi₂(112)", "about": "Part of a network of reactions for the thermal atomic layer deposition of WSi2 on itself. The slab was cut from the crystal at rev-vdW-DF2's lattice (a = 3.226, c = 7.858 Å), and is 8.4 Å thick, with its lowest 57% of atoms held and Si outermost. In rev-vdW-DF2 it had the lowest surface energy of 19 endings of 9 low-index faces that aren't polar, each in its smallest cell, at chemical potentials midway between those of the film's equilibria with its two neighbouring solids. In rev-vdW-DF2's tests of this slab with Cl, CO and an adatom, a finer k-mesh than the energies' moved an energy of adsorption by up to 0.005 eV (0.3%), a wider cell (where the site was the same) by 0.04 eV (2.4%), and more held layers by 0.09 eV (5.5%), where the percentages are of those energies' mean size. Its outer atoms shift off their symmetric places, in patterns that lie within 0.02 eV a cell of one another. The film is taken to be this form of the crystal, though it may grow in another, or be amorphous.", "method": "Plane-wave PAW DFT in our DFT code. rev-vdW-DF2 made the structures and vibrations, from starts that learned potentials proposed, and r²SCAN+rVV10, optB88-vdW and RPBE are single points on those structures. optB88-vdW is close kin to rev-vdW-DF2, so their agreement shows little, and RPBE has no dispersion, so it binds large fragments too weakly. A star marks what is adsorbed. Each fragment is alone in its cell on a clean face, where a film that grows is crowded and rough. Energies are electronic, with no zero-point energy unless they say so. The slab is W24Si60, with its lowest 48 atoms held, in a cell of 1.24 nm² by 27.5 Å, with a dipole correction. Its k-mesh is 2×2 shifted for structures and 3×3 for energies, which are extrapolated from a Gaussian smearing of 0.2 eV. Each energy had a search for lower electronic states. rev-vdW-DF2's also tested for a magnet, and the other methods have spin only where it found one. Wavenumbers are with the slab held still, so by the reduced mass the stretch of a bond to one of its atoms is too low, by up to about half where that atom is much the lighter. Reactants and products are each at their lowest found, and apart, from runs that aren't among those timed here. For a metal complex that any cycle doses, a whole silane, H2, O2, O3 and N2O, that is only among the forms in which it lands from the gas. Free molecules and solids were relaxed in rev-vdW-DF2 too, in cells and meshes of their own, and each method has one cutoff for them and the slab. Atoms count as bonded within 1.22 times the sum of their covalent radii plus 0.1 Å, and hollows of different stacking aren't told apart.", "search": "The learned potential PET-MAD began 18 scans and 40 guesses with the bonds half made, and refined the lowest, which it also tried at 24 other places. Another learned potential climbed from 32 copies of the lowest tops. DFT tried 2 of the lowest paths, and a lower one may exist. Moves between sites and conformers are taken to be faster than the step. One calculator jumped between all these structures, which is the likely cause of any warning on its trajectory's energy.", "known_errors": ["Against 15 barriers of small molecules on Ru, Rh, Ir and NiAl, derived from measurements (three are those of functionals that match molecular beams, one of them RPBE), the mean absolute error was 0.41 eV (46% of the mean size) in rev-vdW-DF2, 0.50 (55%) in r²SCAN+rVV10, 0.35 (39%) in optB88-vdW and 0.16 (18%) in RPBE. On average rev-vdW-DF2 put the 7 from the gas 0.56 eV (77%) too low, the 5 splittings on the surface 0.29 eV (31%) too low and the 3 recombinations 0.28 eV (22%) too high. In rev-vdW-DF2, 29 differences between them of over 0.2 eV (0.87 on average) were 58% off, and 86% had the right sign. So rev-vdW-DF2 missed our pass mark (0.2 eV and 25%, with differences under 50% off and 85% right in sign). RPBE met it. Trends between faces are barely tested. No measured case had a halogen, a precursor or a large ligand, or was on Mo or a silicide.", "A random 162 steps were searched again on PET-MAD alone, about three times as hard and from another seed. In rev-vdW-DF2 its top was over 0.1 eV lower (about 14% of a typical barrier) in 24, and that much higher in 11. Only 10 of the lower ones were converged saddles that lead to the products, and those were at most 0.5 eV lower.", "As a test of the program alone, VASP made r²SCAN+rVV10 single points on the same structures for 1099 steps of smaller fragments without spin. Its barriers differed from our DFT code's by a mean 0.004 eV (0.6% of their mean size), and by at most 0.03."], "outcome": "The top is a saddle that was converged on DFT's forces, with a negative curvature along its mode. DFT relaxations from its two sides gave the structures before and after it. Those could stop at 0.05 eV/Å, so either may be a shelf and no true minimum.", "top_above_the_reactants_eV": {"rev-vdW-DF2": 1.0, "r²SCAN+rVV10": 1.04, "optB88-vdW": 1.06, "RPBE": 1.44, "range": "0.44 eV, 39% of their mean size (0.06 eV without RPBE)"}, "top_above_the_free_molecule_eV": {"rev-vdW-DF2": 0.67, "r²SCAN+rVV10": 0.69, "optB88-vdW": 0.64, "RPBE": 1.62, "range": "0.98 eV, 108% of their mean size (0.05 eV without RPBE)", "signs": "agree"}, "reaction_energy_eV": {"rev-vdW-DF2": -1.2, "r²SCAN+rVV10": -1.3, "optB88-vdW": -1.19, "RPBE": -1.14, "range": "0.16 eV, 13% of their mean size (0.11 eV without RPBE)", "signs": "agree"}, "rates": {"about": "By transition-state theory, at kT/h over the highest in free energy of the top and the two sides, with no tunnelling, diffusion or count of equivalent paths. Where two fragments meet, a constant is per site, and is to be multiplied by both coverages. The adsorbate's atoms vibrate harmonically on a rigid slab, with imaginary modes and those under 50 cm⁻¹ raised to that, which understates the entropy of what is loosely bound.", "°C": [200, 300, 400], "forward": {"rev-vdW-DF2_zero_point_change_to_the_top_eV": -0.05, "rev-vdW-DF2_prefactor_over_the_top_at_300_°C_per_s": "1.3e+12", "log10_rate_constant_per_s": {"rev-vdW-DF2": [1.9, 3.7, 5.0], "r²SCAN+rVV10": [1.5, 3.4, 4.7], "optB88-vdW": [1.2, 3.2, 4.5], "RPBE": [-2.8, -0.1, 1.7], "range": [4.7, 3.8, 3.3], "range_without_RPBE": [0.7, 0.5, 0.5]}}, "backward": {"rev-vdW-DF2_zero_point_change_to_the_top_eV": -0.02, "rev-vdW-DF2_prefactor_over_the_top_at_300_°C_per_s": "4.1e+12", "log10_rate_constant_per_s": {"rev-vdW-DF2": [-10.6, -6.5, -3.6], "r²SCAN+rVV10": [-12.1, -7.8, -4.7], "optB88-vdW": [-11.2, -7.0, -4.1], "RPBE": [-14.7, -9.9, -6.5], "range": [4.1, 3.4, 2.9], "range_without_RPBE": [1.5, 1.3, 1.1]}}, "from_the_gas": {"about": "Of an ideal gas that is trapped at every collision, and then either leaves or takes this step, on 15 sites a nm².", "collisions_per_site_and_s_at_10_Pa": [6900.0, 6300.0, 5800.0], "log10_chance_per_collision": {"rev-vdW-DF2": [-11.2, -9.8, -8.8], "r²SCAN+rVV10": [-11.5, -10.0, -9.0], "optB88-vdW": [-10.9, -9.6, -8.6], "RPBE": [-21.4, -18.2, -15.9], "range": [10.5, 8.6, 7.3], "range_without_RPBE": [0.6, 0.4, 0.4]}}}, "in_rev-vdW-DF2": {"apart": {"SiCl2F2*": "no bond to the slab", "F*": "F to 1 Si", "SiCl2F*": "Si to 1 Si"}, "along_the_path": {"before": {"eV_against_the_top_on_the_structures_mesh": -1.04, "parting_F1–Si2_Å": 1.59, "bonded": "no bond to the slab"}, "top": {"eV_against_the_top_on_the_structures_mesh": 0.0, "parting_F1–Si2_Å": 1.82, "bonded": "F to 1 Si"}, "after": {"eV_against_the_top_on_the_structures_mesh": -1.81, "parting_F1–Si2_Å": 2.65, "bonded": "F to 1 Si; Si to 1 Si and 1 W; Cl to 1 Si"}}, "at_the_top": {"bonds_to_the_slab_Å": {"F1–Si(s)": [1.88]}, "own_bonds_Å": {"F1–Si2": 1.82, "Si2–F3": 1.61, "Si2–Cl4": 2.1, "Si2–Cl5": 2.09}, "bader_charge_e": -0.61, "bader_charges_e": {"F1": -0.91, "Si2": 2.58, "F3": -0.83, "Cl4": -0.72, "Cl5": -0.72}, "work_function_eV": {"clean": 4.63, "with_it": 5.09}, "largest_move_of_a_slab_atom_Å": 0.17, "wavenumbers_cm-1": "142i 27 36 52 72 99 133 145 247 291 294 399 487 535 807", "structure_Å": "F1 0.00 0.00 1.78; Si2 -1.31 -1.18 2.25; F3 -1.00 -0.70 3.76; Cl4 -3.36 -0.79 2.36; Cl5 -0.61 -3.14 2.46; Si(s) 0.44 0.17 -0.04"}}, "notes": ["SiCl2F2* is taken as it lands from the gas, with no full bond from its Si to the slab. A form with one may be much lower, and may be the one in which it lands on another face.", "In RPBE the reactant lies above the free molecule at this structure, so that method's rates here mean little."], "run_times": ["a search for a fragment's poses with the learned potential PET-MAD (89 atoms): 267 s on 16 vCPUs (AMD EPYC).", "a search for a step's saddles with the learned potential PET-MAD (89 atoms): 1,539 s on 16 vCPUs (Intel Xeon).", "rev-vdW-DF2 search for a saddle and its ends in our DFT code, with the learned potential PET-MAD choosing the steps, 2 runs (89 atoms): 470 to 490 s each on 16 vCPUs (AMD EPYC).", "rev-vdW-DF2 relaxation of a slab in our DFT code (84 atoms): 26 s on 16 vCPUs (AMD EPYC).", "rev-vdW-DF2 single point on a slab in our DFT code, with a search for lower electronic states, 3 runs (84 to 89 atoms): 15 to 298 s each on 16 vCPUs (AMD EPYC).", "r²SCAN+rVV10 single point on a slab in our DFT code, with a search for lower electronic states, 2 runs (84 to 89 atoms): 90 to 107 s each on 16 vCPUs (AMD EPYC).", "optB88-vdW single point on a slab in our DFT code, with a search for lower electronic states, 2 runs (84 to 89 atoms): 30 s each on 16 vCPUs (AMD EPYC).", "RPBE single point on a slab in our DFT code, with a search for lower electronic states, 2 runs (84 to 89 atoms): 27 to 39 s each on 16 vCPUs (AMD EPYC, Intel Xeon).", "searches for saddles and their ends with a learned potential, and not DFT (89 atoms): 27 s on one shared H100.", "rev-vdW-DF2 force constants of an adsorbate by finite differences in our DFT code (89 atoms): 299 s on 16 vCPUs (AMD EPYC)."]}